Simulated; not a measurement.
{"formula": "C28H32B2N8O2S4U", "space_group": "P-1", "property": "orbital make-up of the electronic states", "method": {"name": "r²SCAN+rVV10, with Löwdin's projections of the states", "program": "our DFT code", "known_error": "In our tests on 61 crystals, our DFT code and VASP agreed within 0.05 eV on a centre and 1 point on a share nine times in ten, but another choice of orbitals often changes a share by 10 to 60% of itself, and typically moves a centre by 0.1 eV, or by 0.3 for an early metal's d and 0.7 for a metal's p."}, "notes": ["Our DFT code projects the states on free atoms' orbitals, made orthogonal by Löwdin's method, and our own script averages over energy, so counts and shares are approximate.", "A shell's centre is the mean energy of the middle 80% of its filled states, over all its element's atoms, and its marks are the means around their 10% and 90% points. Its count includes its share of the bonds, so a formally empty shell has one too.", "Energies are from the valence-band top, and states are counted down to −12 eV. A shell may have gaps between its marks, so its centre is a mean and needn't be a level. Weight in a distant band can pull a mark far out, and the centre too.", "In reality the 5f states of U are much changed by spin–orbit coupling and by correlation, which are left out, so their figures are only a rough guide.", "The shares of the highest filled and the lowest empty state are means over any states that are degenerate with them. Those within 0.3 eV can differ, since a flatter band nearby can outweigh that state.", "The rest of the states lies in shells that aren't named, such as most elements' outer s, or in no orbital, as between the atoms. Most metals' empty p shells aren't projected on, so their neighbours' counts and shares take in part of that weight.", "The d shell of U is wide enough to take in part of the neighbours' states, so its weight in the filled states can be too high.", "The remaining notes are on the crystal's structure and ground state.", "With spin–orbit coupling a gap in r²SCAN+rVV10 is usually too narrow, so it needn't be nearer the real one than the gap without."], "caution": "Some of these results are doubtful; see the notes after them.", "structure": {"cell": {"a": 7.455, "b": 8.505, "c": 13.089, "alpha": 83.58, "beta": 79.43, "gamma": 79.69}, "sites": [["N", "2i", 0.1146, 0.9873, 0.3004], ["N", "2i", 0.1586, 0.8669, 0.7015], ["N", "2i", 0.2824, 0.5361, 0.9769], ["N", "2i", 0.3272, 0.6614, 0.8213], ["H", "2i", 0.1217, 0.6808, 0.6133], ["H", "2i", 0.1184, 0.5577, 0.1246], ["H", "2i", 0.1372, 0.5637, 0.4447], ["H", "2i", 0.1406, 0.3999, 0.615], ["H", "2i", 0.2249, 0.1368, 0.3871], ["H", "2i", 0.2408, 0.3121, 0.934], ["H", "2i", 0.248, 0.786, 0.2258], ["H", "2i", 0.2723, 0.373, 0.1069], ["H", "2i", 0.2977, 0.7918, 0.3535], ["H", "2i", 0.296, 0.469, 0.736], ["H", "2i", 0.3589, 0.5517, 0.1199], ["H", "2i", 0.3644, 0.4832, 0.2918], ["H", "2i", 0.3955, 0.9172, 0.2471], ["H", "2i", 0.3853, 0.1662, 0.6305], ["H", "2i", 0.3785, 0.9086, 0.5217], ["H", "2i", 0.4178, 0.8972, 0.7582], ["U", "1a", 0, 0, 0], ["B", "2i", 0.3548, 0.7928, 0.7285], ["C", "2i", 0.049, 1.0029, 0.7333], ["C", "2i", 0.0608, 0.7913, 0.6476], ["C", "2i", 0.1088, 0.1189, 0.3539], ["C", "2i", 0.2426, 0.4591, 0.4523], ["C", "2i", 0.2453, 0.3692, 0.5477], ["C", "2i", 0.2563, 0.5024, 0.0894], ["C", "2i", 0.2742, 0.8623, 0.2809], ["C", "2i", 0.2663, 0.4316, 0.9075], ["C", "2i", 0.2934, 0.5101, 0.8112], ["C", "2i", 0.3192, 0.6764, 0.9239], ["C", "2i", 0.3733, 0.4136, 0.3659], ["C", "2i", 0.3832, 0.2372, 0.5564], ["C", "2i", 0.4845, 0.8045, 0.53], ["C", "2i", 0.4877, 0.7202, 0.6282], ["O", "2i", 0.079, 0.1567, 0.0512], ["S", "2i", 0.1015, 0.1434, 0.8032], ["S", "2i", 0.3563, 0.8375, 0.9812]], "relaxed_in": "r²SCAN+rVV10", "starting_structure": "a measured one from the Crystallography Open Database"}, "values": {"filled_shells": {"N 2p": {"electrons_per_atom": 3.3, "centre_eV": -6.07, "lower_mark_eV": -10.7, "upper_mark_eV": -1.9}, "H 1s": {"electrons_per_atom": 0.7, "centre_eV": -5.92, "lower_mark_eV": -9.7, "upper_mark_eV": -2.8}, "U 6d": {"electrons_per_atom": 2.0, "centre_eV": -3.68, "lower_mark_eV": -6.1, "upper_mark_eV": -1.2}, "U 5f": {"electrons_per_atom": 2.7, "centre_eV": -2.45, "lower_mark_eV": -3.7, "upper_mark_eV": -0.5}, "B 2p": {"electrons_per_atom": 1.9, "centre_eV": -4.11, "lower_mark_eV": -8.4, "upper_mark_eV": -1.8}, "C 2p": {"electrons_per_atom": 2.8, "centre_eV": -5.1, "lower_mark_eV": -9.4, "upper_mark_eV": -1.2}, "O 2p": {"electrons_per_atom": 4.2, "centre_eV": -3.68, "lower_mark_eV": -4.5, "upper_mark_eV": -2.6}, "S 3p": {"electrons_per_atom": 4.3, "centre_eV": -2.06, "lower_mark_eV": -5.3, "upper_mark_eV": -0.3}}, "shares_within_0.3_eV_of_the_valence_band_top_percent": {"C 2p": 40, "S 3p": 37, "N 2p": 12, "U 5f": 7, "O 2p": 1, "H 1s": 1, "the rest": 2}, "shares_within_0.3_eV_of_the_conduction_band_bottom_percent": {"U 5f": 98, "C 2p": 1, "the rest": 1}, "shares_of_the_highest_filled_state_percent": {"C 2p": 40, "S 3p": 37, "N 2p": 11, "U 5f": 8, "O 2p": 1, "the rest": 2}, "shares_of_the_lowest_empty_state_percent": {"U 5f": 99}}, "ground_state": {"method": "r²SCAN+rVV10", "program": "our DFT code", "energy_above_hull_meV_per_atom": 216, "magnetic_order": "none"}, "notes_on_the_results": {"notes": ["What a shell has below the lowest energy that is counted, as in the 2s bands of N, O and F, is left out, so its count can be short. That limit may run through a band here, so the marks and centres of N 2p may depend on it.", "The remaining notes are on the crystal's structure and ground state.", "In our tests on crystals of molecules, so narrow a gap in r²SCAN+rVV10 was typically 25 to 40% narrower than HSE06's, which may itself be too narrow."]}, "run_times": {"this_property": ["Our DFT code, r²SCAN+rVV10 single point with density of states (77 atoms, 36 k-points, 280-point k-mesh for the density of states): 7.5 min on 16 vCPUs (Intel Xeon)."]}}